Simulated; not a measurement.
{"formula": "KY(BH4)4", "space_group": "Cmcm", "property": "lattice thermal conductivity", "of": {"temperature_K": 300}, "method": {"name": "harmonic phonons by finite displacements in r²SCAN", "program": "Our DFT code for the forces and phonopy 4.13 for the interpolation, with our own scripts for the force constants and sums", "known_error": "In our tests of r²SCAN, 11 of 136 crystals with a measured structure had an imaginary mode, and in 7 crystals whose lowest mode was at 20i to 73i cm⁻¹, VASP's lay within 9 cm⁻¹ of it."}, "notes": ["Wavevectors q are in the reciprocal axes of the conventional cell. After ≡ comes the shortest equivalent one.", "The remaining notes are on the crystal's structure and ground state.", "The gap in r²SCAN is typically 20 to 30% too narrow, by our tests."], "caution": "Some of these results are doubtful; see the notes after them.", "structure": {"cell": {"a": 8.332, "b": 12.536, "c": 9.647}, "sites": [["K", "4a", 0, 0, 0], ["Y", "4c", 0, 0.3638, 0.25], ["B", "8f", 0, 0.2552, 0.0373], ["B", "8g", 0.2403, 0.4817, 0.25], ["H", "8f", 0, 0.2055, 0.5686], ["H", "8f", 0, 0.3516, 0.013], ["H", "8g", 0.1456, 0.04, 0.25], ["H", "8g", 0.2206, 0.8868, 0.25], ["H", "16h", 0.1192, 0.2367, 0.11], ["H", "16h", 0.1561, 0.4971, 0.1473]], "relaxed_in": "r²SCAN", "starting_structure": "a calculated one from the Materials Project"}, "values": {"conductivity_W_per_m_K": null}, "ground_state": {"method": "r²SCAN", "program": "our DFT code", "energy_above_hull_meV_per_atom": 6, "magnetic_order": "none"}, "notes_on_the_results": {"notes": ["No conductivity was calculated, since the Boltzmann equation needs every phonon to be real.", "There are imaginary modes at 6 of the 6 wavevectors that were calculated. The lowest calculated mode is 110i cm⁻¹ at the zone-boundary point q = (1, 0, 0) ≡ (0, 1, 0). It has 99% of its kinetic energy on H. H moves furthest. So the crystal would distort at 0 K, unless zero-point motion prevents it. Heat can make such a structure stable, which harmonic phonons can't show."]}, "run_times": {"this_property": ["Our DFT code, r²SCAN single point (44 atoms, 32 k-points): 19 s on 4 vCPUs (AMD EPYC).", "Our DFT code, r²SCAN single point, 172 runs: from 5 s (44 atoms, 32 k-points) to 23 s (88 atoms, 16 k-points) on 16 vCPUs (AMD EPYC), summing to 44 min.", "Our DFT code, r²SCAN DFPT permittivity and Born charges with their ground state (44 atoms, 3×3×3 k-mesh, further k-points of its own for the field's response): 13 s on 16 vCPUs (AMD EPYC).", "phonopy, phonon spectrum and thermal properties from given force constants (44 atoms): 31 s on 4 vCPUs (Intel Xeon).", "phonopy, phonon density of states from given force constants (44 atoms): 5 s on 4 vCPUs (Intel Xeon).", "Together these used 12 vCPU-hours."]}}